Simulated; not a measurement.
{"formula": "YFe5", "space_group": "F-43m", "property": "relaxed structure and formation energy", "method": {"name": "r²SCAN", "program": "dft", "known_error": "On magnetic metals in our tests, it missed measured formation enthalpies by 0.08 eV per atom and volumes by 2% on average. Its competing phases and elements may have used any of our builds. Put on one zero, their energies agreed within 0.13 meV per atom in nine of ten, but about one magnetic run in fifty ended in another state."}, "notes": ["A learned potential took the relaxation's first steps, and DFT finished it. No distortion of lower symmetry was looked for, except any that an order of spins or orbitals brings, so the crystal may be unstable against one.", "The hull is built from a list of measured and predicted phases of these elements, in the same method. Most of those were relaxed by a learned potential and then loosely by DFT, which in a few left the potential's cell as it was.", "In our tests the cohesive energies of 22 transition metals missed by 0.4 eV per atom on average, and a compound carries its elements' errors in proportion.", "The states at the Fermi level are averaged over about 0.1 eV.", "A label such as Fe1 counts that element's sites, in the structure's order.", "The formation energy is relative to hcp Y (ferromagnetic in r²SCAN, unlike the real metal; the moments lower that metal by about 40 meV per Y atom) and ferromagnetic bcc Fe.", "r²SCAN puts the magnetic metals Cr, Fe and Co too low in energy beside many of their compounds, so one that has been made can seem unstable, most of all where that element is among its competing phases. In our tests, the formation energies of CoSb, Co₂P, Zr₂Co, HfCo₂, FeGe, FeSi and Cr₃Si lay about 0.1 to 0.2 eV per atom above measured ones, but those of Pt's alloys with Cr or Fe (CrPt₃, FePt, FePt₃ and Fe₃Pt) lay about as far below.", "r²SCAN can give a metal moments that are too large, or that the real one lacks, and can choose the wrong order."], "values": {"formation_energy_eV_per_atom": 0.093, "energy_above_hull_meV_per_atom": 107, "cohesive_energy_eV_per_atom": 4.48, "band_gap_eV": 0.0, "states_at_fermi_level_per_eV_per_atom": 1.13, "unenhanced_sommerfeld_coefficient_mJ_per_K2_per_mol_of_atoms": 2.67, "density_g_per_cm3": 7.06, "volume_Å3_per_atom": 14.44, "magnetic_order": "ferromagnetic", "kind_of_order_is_decided_in_this_method": true, "net_moment_μB_per_formula_unit": 12.21, "dimensions_of_bonding": 3, "is_polar": false, "nearest_neighbours_Å": {"Fe–Fe": 2.48, "Y–Fe": 2.91}, "neighbours": {"Y": "16 Fe (12 at 2.91 and 4 at 3.04 Å)", "Fe1": "12 Fe at 2.91 Å and 4 Y at 3.04 Å", "Fe2": "9 Fe (3 at 2.48, 3 at 2.49 and 3 at 2.91 Å) and 3 Y at 2.91 Å [icosahedron]"}, "lowest_mixture_of_other_formulas": [{"formula": "Y6Fe23", "space_group": "Fm-3m", "share_of_atoms": 0.806, "formation_energy_eV_per_atom": -0.017, "structure_is_from": "the Materials Project"}, {"formula": "Fe", "share_of_atoms": 0.194}], "energy_above_that_mixture_meV_per_atom": 107}, "measured": ["Measured on YFe5 (P6/mmm): volume 13.90 Å³/atom (diffraction)."], "structure": {"cell": {"a": 7.024}, "sites": [["Y", "4a", 0, 0, 0], ["Fe", "4c", 0.25, 0.25, 0.25], ["Fe", "16e", 0.6246, 0.6246, 0.6246]], "relaxed_in": "r²SCAN", "before_relaxation": {"source": "a calculated one from the Alexandria database", "space_group": "F-43m", "cell": {"a": 6.976}, "sites": [["Y", "4a", 0, 0, 0], ["Fe", "4c", 0.25, 0.25, 0.25], ["Fe", "16e", 0.6243, 0.6243, 0.6243]]}}, "notes_on_the_results": {"notes": ["Another structure of this formula, one from the Materials Project in space group P6/mmm, lies 86 meV per atom below the crystal. That structure has a formation energy of 0.007 eV per atom and 15.0 Å³ per atom, and is listed with 6 atoms in its primitive cell. On its own mesh of k-points, that structure's gap is zero in r²SCAN. The Materials Project or the COD lists a sample in that space group."]}, "run_times": {"relaxation_and_ground_state": ["The learned potential PET-OMat, first guess at the structure, which DFT may not use (6 atoms): 8 s on 4 vCPUs (AMD EPYC).", "r²SCAN single point, 2 runs (6 atoms, spin-polarised): 15 s (5×5×5 k-mesh) and 17 s (7×7×7 k-mesh, light settings) on 4 vCPUs (Intel Xeon).", "r²SCAN relaxation (6 atoms, 8×8×8 k-mesh, spin-polarised, 5 steps): 27 s on 4 vCPUs (Intel Xeon).", "r²SCAN relaxation, 3 runs (spin-polarised, 8 steps): from 16 s (6 atoms, 432 k-points) to 62 s (12 atoms, 256 k-points) on 16 vCPUs (Intel Xeon), summing to 1.8 min.", "r²SCAN single point, 13 runs: from 6 s (6 atoms, 7×7×7 k-mesh, light settings) to 47 s (12 atoms, 216 k-points, spin-polarised, light settings) on 4 vCPUs (Intel Xeon), summing to 5.1 min.", "r²SCAN single point, 3 runs (12 atoms, spin-polarised): from 17 s (216 k-points, light settings) to 27 s (500 k-points) on 16 vCPUs (Intel Xeon), summing to 61 s.", "r²SCAN single point with band energies (6 atoms, 1,024 k-points, bands at 96 k-points, spin-polarised): 32 s on 4 vCPUs (Intel Xeon).", "Together these used 71 vCPU-minutes."]}}